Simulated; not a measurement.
{"formula": "Bi2MgO6", "space_group": "P4_2/mnm", "property": "effective masses", "method": {"name": "r²SCAN without spin–orbit coupling or phonons, as the bare bands' conductivity masses, averaged over each edge's carriers at 300 K", "program": "The DFT code and BoltzTraP2 26.3.1"}, "notes": ["A carrier's mass is the harmonic mean over directions.", "The distance to the next band is the least at one k-point, among the states within 0.1 eV of the edge.", "Spin–orbit coupling on its heavy atoms can change the masses markedly.", "The remaining notes are on the crystal's structure and ground state.", "The ground state's two gaps alone don't show whether spin–orbit coupling has inverted the bands."], "caution": "Some of these results are doubtful; see the notes after them.", "values": {"electron_mass_mₑ": 0.19, "electron_masses_by_direction_mₑ": {"in the ab plane": 0.19, "along c": 0.19}, "electron_density_of_states_mass_mₑ": 0.18, "effective_density_of_conduction_states_at_300_K_per_cm3": 1.9e+18, "conduction_bottom_at": "Γ", "distance_to_the_next_conduction_band_eV": 2.0, "hole_mass_mₑ": 1.7, "hole_masses_by_direction_mₑ": {"in the ab plane": 1.6, "along c": 2.1}, "hole_density_of_states_mass_mₑ": 1.6, "effective_density_of_valence_states_at_300_K_per_cm3": 5.3e+19, "valence_top_at": "Γ", "distance_to_the_next_valence_band_eV": 0.26}, "structure": {"cell": {"a": 4.843, "c": 9.762}, "sites": [["Bi", "4e", 0, 0, 0.333], ["Mg", "2a", 0, 0, 0], ["O", "4f", 0.3035, 0.3035, 0], ["O", "8j", 0.3075, 0.3075, 0.3344]], "relaxed_in": "r²SCAN", "starting_structure": "a calculated one from the Materials Project"}, "ground_state": {"method": "r²SCAN", "program": "dft", "energy_above_hull_meV_per_atom": 14, "magnetic_order": "none"}, "notes_on_the_results": {"notes": ["The gap of these bands, 0.10 eV, is well under HSE06's with spin–orbit coupling, 1.09, so a light band's mass is probably too light.", "The remaining notes are on the crystal's structure and ground state.", "In r²SCAN, a gap as narrow as this crystal's is often half the real one, or less."], "on_the_method": {"known_error": "These bands' gap is far from HSE06's, which our tests don't cover, and a light band's mass can then be off by a factor of two or more."}}, "run_times": {"this_property": ["r²SCAN single point with band energies (18 atoms, 100 k-points, bands at 32 k-points): 13 s on 4 vCPUs (AMD EPYC).", "r²SCAN single point with band energies, 5 runs (18 atoms, 100 k-points): from 5 s (bands at 76 k-points) to 21 s (bands at 320 k-points) on 16 vCPUs, summing to 58 s.", "BoltzTraP2, band interpolation and Boltzmann transport (18 atoms, 3 bands, 218 irreducible k-points): 9 s on 4 vCPUs (AMD EPYC).", "Together these used 17 vCPU-minutes."]}}